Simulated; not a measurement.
{"formula": "CeScSi3", "space_group": "Cmcm", "property": "Bader charges", "method": {"name": "r²SCAN, with Bader's analysis of the density", "program": "our DFT code", "known_error": "In our tests on over 100 crystals, our DFT code's and VASP's mean charges of an element differed by 0.01 e in the median, and by about 0.3 e at most, in perchlorates, where our DFT code's match a calculation with all the electrons."}, "notes": ["Sites are numbered by element in the order of the structure's list, and are given only where an element's atoms differ by 0.05 e or more.", "A Bader charge is not an oxidation state: in a salt it's usually smaller, and in an alloy it also counts how the atoms share the space.", "Our own script averages the atoms' charges, and gives any maximum of the density on a bond between two like atoms of a non-metal or metalloid to those atoms.", "Electrons between the atoms, as in an electride, count as an atom's unless the density has a maximum there.", "The remaining notes are on the crystal's structure and ground state.", "r²SCAN leaves the 4f electron of trivalent Ce at the Fermi level, which can make an insulator a metal. A partly filled 4f shell has several states in r²SCAN, and a calculation can end in one that is up to 0.1 eV per atom above the lowest.", "r²SCAN can give a metal moments that are too large, or that the real one lacks, and can choose the wrong order."], "caution": "The crystal's structure or ground state is in some doubt; see the notes after the results.", "values": {"mean_charges_e": {"Ce": 1.34, "Sc": 1.48, "Si": -0.94}, "charges_of_unlike_sites_e": {"Si1": -0.89, "Si2": -0.72, "Si3": -1.22}, "mean_basin_volumes_Å3": {"Ce": 20.2, "Sc": 12.2, "Si": 21.4}}, "structure": {"cell": {"a": 4.127, "b": 24.176, "c": 3.876}, "sites": [["Ce", "4c", 0, 0.0735, 0.25], ["Sc", "4c", 0, 0.7964, 0.25], ["Si", "4c", 0, 0.3759, 0.25], ["Si", "4c", 0, 0.4736, 0.25], ["Si", "4c", 0, 0.6834, 0.25]], "relaxed_in": "r²SCAN", "starting_structure": "a calculated one from the Alexandria database"}, "ground_state": {"method": "r²SCAN", "program": "our DFT code", "energy_above_hull_meV_per_atom": 23, "magnetic_order": "antiferromagnetic"}, "notes_on_the_results": {"notes": ["The remaining notes are on the crystal's structure and ground state.", "In its magnetic order, a distortion strains the crystal by up to 0.3%, which is averaged out in the structure that is given."]}, "run_times": {"this_property": ["Our DFT code, r²SCAN single point with Bader charges (20 atoms, 288 k-points, spin-polarised): 6.5 min on 16 vCPUs (Intel Xeon)."]}}